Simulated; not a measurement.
{"formula": "InAs", "space_group": "P6_3mc", "property": "spontaneous polarisation and its reversal", "method": {"name": "r²SCAN+rVV10, with a search for a non-polar structure from which the Berry phase could be followed, at 0 K", "program": "The DFT code, with our own scripts for that search"}, "notes": ["The reference was relaxed with its symmetry held, and is given with its own axes, origin and order of sites."], "caution": "Some of these results are doubtful; see the notes after them.", "structure": {"cell": {"a": 4.291, "c": 7.054}, "sites": [["In", "2b", "1/3", "2/3", 0], ["As", "2b", "1/3", "2/3", 0.3742]], "relaxed_in": "r²SCAN+rVV10", "starting_structure": "a calculated one from the Open Quantum Materials Database"}, "values": {"spontaneous_polarisation_μC_per_cm2": null, "switching_barrier_upper_bound_meV_per_atom": null, "polar_well_depth_upper_bound_meV_per_atom": null, "ideal_switching_field_upper_bound_MV_per_cm": null, "reference_energy_above_the_crystal_meV_per_atom": 255, "reference_structure": {"space_group": "P6_3/mmc", "cell": {"a": 4.592, "c": 5.947}, "sites": [["In", "2c", "1/3", "2/3", 0.25], ["As", "2d", "1/3", "2/3", 0.75]]}}, "ground_state": {"method": "r²SCAN+rVV10", "program": "dft", "energy_above_hull_meV_per_atom": 7, "magnetic_order": "none"}, "notes_on_the_results": {"notes": ["No polarisation or barrier is given. The reference is a non-polar structure halfway to the reversed crystal, but it has no gap, or one under 0.15 eV, in r²SCAN+rVV10 (whose gaps are usually too narrow). Routes that move the atoms far, as a large turn of a group does, or that shear the cell much, as sliding layers do, aren't tried.", "With no path to it, a reference this high says little of how firmly the crystal is polar, and no depth is given for the polar well.", "The remaining notes are on the crystal's structure and ground state.", "The crystal lies 7 meV per atom above another structure of this formula, a measured one (COD 1537448) in space group F-43m.", "In r²SCAN+rVV10, a gap as narrow as this crystal's is often half the real one, or less."], "on_the_method": {"known_error": "In our tests on eight crystals a second program repeated the reference's energy within about 4 meV per atom, but those references all had sound paths to their crystals, and lay less than 200 meV per atom above them."}}, "run_times": {"this_property": ["r²SCAN+rVV10 relaxation, 2 runs (4 atoms): 35 s (448 k-points, 6 steps) and 66 s (196 k-points, 12 steps) on 4 vCPUs (AMD EPYC).", "r²SCAN+rVV10 relaxation (4 atoms, 2,475 k-points, 4 steps): 11 s on 16 vCPUs (AMD EPYC).", "Together these used 9.7 vCPU-minutes."]}}